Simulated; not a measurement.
{"formula": "KAu4Sn6", "space_group": "Fddd", "property": "orbital make-up of the electronic states", "method": {"name": "r²SCAN, with Löwdin's projections of the states", "program": "our DFT code", "known_error": "In our tests on 61 crystals, our DFT code and VASP agreed within 0.05 eV on a centre and 1 point on a share nine times in ten, but another choice of orbitals often changes a share by 10 to 60% of itself, and typically moves a centre by 0.1 eV, or by 0.3 for an early metal's d and 0.7 for a metal's p."}, "notes": ["Our DFT code projects the states on free atoms' orbitals, made orthogonal by Löwdin's method, and our own script averages over energy, so counts and shares are approximate.", "A shell's centre is the mean energy of the middle 80% of its filled states, over all its element's atoms, and its marks are the means around their 10% and 90% points. Its count includes its share of the bonds, so a formally empty shell has one too.", "Energies are from the Fermi level, and states are counted down to −12 eV, or −17 for K 3p, Sn 5s and Sn 5p. A shell may have gaps between its marks, so its centre is a mean and needn't be a level. Weight in a distant band can pull a mark far out, and the centre too.", "Densities of states are of both spins, and are converged to about 5%, except beside narrow peaks and in dips. Those at the Fermi level are averaged over about 0.1 eV, so beside a steep edge they take in its tail.", "The empty d shell of K isn't projected on, though those of Ca, Sr and Ba are. So the other atoms' figures take in part of that weight, and can read up to about a fifth higher than they would beside one of those three.", "The rest of the states lies in shells that aren't named, such as most elements' outer s, or in no orbital, as between the atoms. Most metals' empty p shells aren't projected on, so their neighbours' counts and shares take in part of that weight.", "These states are calculated without spin–orbit coupling, which would split Au 5d and Sn 5p."], "values": {"filled_shells": {"K 3p": {"electrons_per_atom": 6.0, "centre_eV": -14.79, "lower_mark_eV": -14.9, "upper_mark_eV": -14.7}, "Au 5d": {"electrons_per_atom": 9.6, "centre_eV": -5.11, "lower_mark_eV": -6.3, "upper_mark_eV": -3.7}, "Sn 5s": {"electrons_per_atom": 1.6, "centre_eV": -7.04, "lower_mark_eV": -9.9, "upper_mark_eV": -1.9}, "Sn 5p": {"electrons_per_atom": 2.6, "centre_eV": -3.31, "lower_mark_eV": -7.5, "upper_mark_eV": -0.6}}, "states_at_the_fermi_level_per_eV_per_atom": 0.29, "mean_states_per_eV_per_atom_in_ranges_from_the_fermi_level": {"−1.5 to 0 eV": 0.4, "−0.3 to 0 eV": 0.37, "0 to 0.3 eV": 0.27, "0 to 1.5 eV": 0.32}, "shares_at_the_fermi_level_percent": {"Sn 5p": 67, "Sn 5s": 11, "Au 5d": 9, "the rest": 13}, "states_at_the_fermi_level_per_eV_per_atom_of_its_element": {"Au 5d": 0.07, "Sn 5s": 0.06, "Sn 5p": 0.35}}, "structure": {"origin_choice": 2, "cell": {"a": 8.818, "b": 10.097, "c": 24.395}, "sites": [["K", "8a", 0.125, 0.125, 0.125], ["Au", "16g", 0.125, 0.125, 0.3182], ["Au", "16g", 0.125, 0.125, 0.4383], ["Sn", "16f", 0.125, 0.4784, 0.125], ["Sn", "32h", 0.1224, 0.3732, 0.2589]], "relaxed_in": "r²SCAN", "starting_structure": "a measured one from the Crystallography Open Database"}, "ground_state": {"method": "r²SCAN", "program": "our DFT code", "energy_above_hull_meV_per_atom": 0, "magnetic_order": "none"}, "notes_on_the_results": {"notes": ["Within 1.5 eV of the Fermi level the density of states, per eV and atom and averaged over about 0.1 eV, is highest (0.47) at the lower end of that range. Within 1.5 eV of the Fermi level it is lowest (0.25) at +0.45 eV."]}, "run_times": {"this_property": ["Our DFT code, r²SCAN single point with density of states (22 atoms, 6×6×6 k-mesh, 10×10×10 k-mesh for the density of states): 2.4 min on 16 vCPUs (Intel Xeon)."]}}